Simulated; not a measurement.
{"material": "amorphous Ti₀.₈Al₀.₂O₁.₉ on InGaAs₂", "family": "amorphous insulators on silicon, germanium and other cubic channels", "design": {"channel": "InGaAs2", "host": "Ti", "guest": "Al", "share": 0.2, "nitrogen": 0}, "what": "one cell of amorphous Ti₀.₈Al₀.₂O₁.₉", "formula": "Al8Ti32O76", "method": "Quenched from the melt with the learned potential PET-MAD, which also gave the vibrations, and relaxed with its cell in r²SCAN (our DFT code). The gap with vibrations is from one snapshot, so its difference from the gap at rest is noisy. A gap is at Γ. It passes over one filled level for every 20 anions, and up to as many empty ones that are spread over fewer than ten atoms. The number of empty levels that are passed over is 2 in r²SCAN, 0 in HSE06, and in dielectric-dependent PBE0 0 at rest and 1 in the snapshot. So those four gaps may not all end on the same level. With no empty level passed over in each, and the same filled ones, the gaps would be 3.41, 4.63, 5.49 and 5.19 eV. Our DFT code is version 0.2.0, and VASP is version 6.6.1, in our patched build r10. PET-MAD gives forces in two ways, as the gradient of its energy and by a quicker direct prediction, which needn't agree with it. This cell was quenched with the gradient, and the glasses in the method's own check against measurements with the direct forces. The optical permittivity is from r²SCAN in VASP.", "check_against_measurements": {"summary": "This method failed its check, against internal photoemission from one group on 12 channels and photoemission from seven groups on silicon. Between channels, a change in the insulator's conduction edge over the channel's valence edge was 0.68 eV off (root mean square), where 0.5 was allowed and predicting no change gives 0.70. A change of insulator was 0.69 eV off for electrons, against 0.64, and 0.87 for holes, against 0.92. Without silica, both were about twice as far off as predicting no change. Against internal photoemission, the conduction edges of insulators other than silica lay 0.5 eV too low on silicon, on average, and 0.5 eV too high on germanium. Barriers for holes were 0.7 eV too high on average, and Al₂O₃'s and HfO₂'s on silicon 0.9 to 2.3 eV too high. Nine of the alloy channels weren't compared, SiGe among them. The channel's gap, which the barrier for electrons subtracts, is unchecked, as are the density, the permittivity and the bonds.", "properties": {}}, "caveats": ["By our own rule, a cell is partly crystallised if its cations' strongest Bragg peak is over half a perfect crystal's. Glassy ones have 0.15 to 0.4 of it, and some lie between.", "The hybrid's gaps of these glasses can miss those of real films by about 2 eV either way. Silica's is 9.9 eV against a measured 8.9 (Afanas'ev and Stesmans, 2000)."], "quench_ps": 13.8, "partly_crystallised": false, "density_g_cm3": 2.978, "optical_permittivity_zz": 3.869, "gap_ev": {"r2scan": 3.533, "hse06": 4.634, "dielectric_dependent_pbe0": 5.486, "dielectric_dependent_pbe0_with_vibrations": 5.39}, "cations": {"Al": {"anions_around": 4.25, "median_bond_angstrom": 1.767}, "Ti": {"anions_around": 4.906, "median_bond_angstrom": 1.886}}, "largest_force_left_ev_angstrom": 0.03, "structure_from_learned_potential": {"lattice_angstrom": [[11.839, 0.0, 0.0], [0.0, 11.839, 0.0], [0.0, 0.0, 11.839]], "sites_fractional": [["O", 0.5901, 0.2487, 0.4997], ["O", 0.7796, 0.4928, 0.8318], ["O", 0.3203, 0.3696, 0.2464], ["O", 0.9487, 0.245, 0.3783], ["Ti", 0.3467, 0.8974, 0.666], ["O", 0.4519, 0.642, 0.5288], ["O", 0.4798, 0.8551, 0.6209], ["Ti", 0.629, 0.0369, 0.1847], ["Ti", 0.7692, 0.341, 0.8338], ["Ti", 0.9897, 0.893, 0.2604], ["O", 0.7389, 0.7049, 0.8801], ["Al", 0.4354, 0.2648, 0.9795], ["Ti", 0.8563, 0.1615, 0.2696], ["O", 0.6166, 0.9273, 0.8471], ["Ti", 0.7482, 0.8517, 0.8435], ["O", 0.7114, 0.1747, 0.174], ["Ti", 0.1036, 0.6282, 0.8883], ["Ti", 0.8105, 0.595, 0.9576], ["Ti", 0.0475, 0.2357, 0.7763], ["Ti", 0.1192, 0.4375, 0.5508], ["O", 0.1902, 0.895, 0.6063], ["O", 0.4326, 0.2365, 0.6716], ["O", 0.0243, 0.2789, 0.9155], ["O", 0.7516, 0.1102, 0.6224], ["Ti", 0.3438, 0.5858, 0.612], ["Ti", 0.8705, 0.0363, 0.6679], ["O", 0.0971, 0.7569, 0.9763], ["O", 0.4113, 0.3492, 0.8566], ["O", 0.8053, 0.3096, 0.9826], ["O", 0.8607, 0.8922, 0.934], ["O", 0.7053, 0.9096, 0.2273], ["Al", 0.9605, 0.8199, 0.012], ["O", 0.4746, 0.5905, 0.1868], ["O", 0.884, 0.7788, 0.2705], ["O", 0.0262, 0.9036, 0.1132], ["O", 0.459, 0.6172, 0.9352], ["Ti", 0.7249, 0.7986, 0.3307], ["Ti", 0.0769, 0.941, 0.5127], ["O", 0.3542, 0.9611, 0.8073], ["O", 0.4067, 0.4213, 0.0493], ["O", 0.1665, 0.3267, 0.4173], ["O", 0.5784, 0.8245, 0.4123], ["O", 0.2995, 0.6971, 0.0959], ["O", 0.8036, 0.8182, 0.4636], ["O", 0.0928, 0.317, 0.1332], ["Ti", 0.6325, 0.5896, 0.1726], ["O", 0.3152, 0.2187, 0.0541], ["O", 0.7527, 0.4172, 0.4131], ["O", 0.0084, 0.8027, 0.5585], ["O", 0.9645, 0.5556, 0.8921], ["O", 0.8996, 0.6879, 0.0622], ["O", 0.1098, 0.8942, 0.3661], ["Ti", 0.3307, 0.3541, 0.4101], ["Ti", 0.1841, 0.7861, 0.123], ["O", 0.5648, 0.4457, 0.5959], ["O", 0.5678, 0.0273, 0.0467], ["Ti", 0.3715, 0.4947, 0.9139], ["O", 0.0733, 0.4612, 0.7043], ["O", 0.6959, 0.6513, 0.2979], ["O", 0.1575, 0.0767, 0.458], ["O", 0.9649, 0.0432, 0.5498], ["Al", 0.6763, 0.1271, 0.4957], ["Ti", 0.4915, 0.9749, 0.9264], ["O", 0.4361, 0.8516, 0.9962], ["Al", 0.4513, 0.1521, 0.5459], ["O", 0.296, 0.7308, 0.6755], ["O", 0.9188, 0.5314, 0.2648], ["O", 0.8563, 0.3255, 0.205], ["O", 0.2462, 0.9061, 0.1954], ["O", 0.3714, 0.2179, 0.4416], ["O", 0.5145, 0.0319, 0.2771], ["O", 0.9523, 0.1138, 0.7709], ["O", 0.0867, 0.7108, 0.2136], ["O", 0.7356, 0.5175, 0.0623], ["Ti", 0.9272, 0.4991, 0.7368], ["Ti", 0.8231, 0.7516, 0.5974], ["Ti", 0.1385, 0.7342, 0.6249], ["Ti", 0.2402, 0.995, 0.3226], ["O", 0.4385, 0.1323, 0.8904], ["O", 0.7504, 0.1183, 0.3722], ["Al", 0.4987, 0.9521, 0.4003], ["Ti", 0.9581, 0.2765, 0.0686], ["O", 0.9312, 0.0221, 0.298], ["Al", 0.5513, 0.7513, 0.5438], ["O", 0.1971, 0.1765, 0.7828], ["Ti", 0.2317, 0.2592, 0.1685], ["O", 0.2227, 0.5392, 0.9075], ["O", 0.08, 0.701, 0.7593], ["O", 0.6105, 0.7136, 0.0887], ["Al", 0.4481, 0.4423, 0.1992], ["Ti", 0.3389, 0.1251, 0.7666], ["O", 0.1736, 0.6014, 0.5551], ["Ti", 0.4971, 0.3706, 0.7182], ["O", 0.934, 0.143, 0.1188], ["O", 0.8889, 0.3392, 0.7343], ["O", 0.6783, 0.7183, 0.613], ["O", 0.4041, 0.5134, 0.7379], ["O", 0.2231, 0.1337, 0.2548], ["O", 0.4755, 0.4252, 0.3716], ["O", 0.3545, 0.0553, 0.6215], ["Ti", 0.6033, 0.396, 0.4592], ["O", 0.3523, 0.9435, 0.4087], ["O", 0.9951, 0.4551, 0.4713], ["O", 0.2978, 0.44, 0.541], ["Ti", 0.4541, 0.7097, 0.0551], ["Ti", 0.8918, 0.4106, 0.3495], ["Al", 0.9475, 0.6593, 0.2056], ["O", 0.6018, 0.4168, 0.1946], ["O", 0.6282, 0.3209, 0.7817], ["O", 0.8836, 0.6091, 0.6434], ["Ti", 0.6916, 0.3182, 0.1064], ["O", 0.0756, 0.2716, 0.6043], ["O", 0.5782, 0.2746, 0.0239], ["O", 0.8253, 0.8807, 0.7031], ["O", 0.5509, 0.0455, 0.5046], ["Ti", 0.0778, 0.2091, 0.4645]]}, "structure_after_r2scan": {"lattice_angstrom": [[11.604, 0.043, -0.074], [0.043, 11.665, 0.343], [-0.074, 0.343, 12.22]], "sites_fractional": [["O", 0.5903, 0.2522, 0.513], ["O", 0.7783, 0.4911, 0.8439], ["O", 0.3299, 0.3679, 0.244], ["O", 0.9542, 0.2446, 0.3742], ["Ti", 0.3469, 0.8994, 0.6666], ["O", 0.4465, 0.6472, 0.5269], ["O", 0.4812, 0.8561, 0.6231], ["Ti", 0.6221, 0.0337, 0.1779], ["Ti", 0.7667, 0.337, 0.8471], ["Ti", 0.9882, 0.888, 0.263], ["O", 0.7434, 0.7065, 0.8807], ["Al", 0.4376, 0.2622, 0.9737], ["Ti", 0.8555, 0.1602, 0.2727], ["O", 0.6137, 0.9308, 0.8424], ["Ti", 0.7493, 0.856, 0.8374], ["O", 0.7126, 0.1667, 0.1748], ["Ti", 0.1019, 0.6417, 0.901], ["Ti", 0.8118, 0.5925, 0.9625], ["Ti", 0.0482, 0.2501, 0.7762], ["Ti", 0.1163, 0.4284, 0.5513], ["O", 0.1875, 0.897, 0.6053], ["O", 0.4335, 0.2389, 0.6699], ["O", 0.0239, 0.2713, 0.9157], ["O", 0.756, 0.1103, 0.6222], ["Ti", 0.3369, 0.5866, 0.6075], ["Ti", 0.8819, 0.0388, 0.6662], ["O", 0.0946, 0.775, 0.9777], ["O", 0.413, 0.3504, 0.8517], ["O", 0.8096, 0.3065, 0.9927], ["O", 0.8571, 0.9032, 0.9282], ["O", 0.702, 0.9078, 0.2307], ["Al", 0.9553, 0.831, 0.0144], ["O", 0.4674, 0.5878, 0.174], ["O", 0.882, 0.7708, 0.2703], ["O", 0.0172, 0.9068, 0.1182], ["O", 0.4573, 0.6246, 0.9236], ["Ti", 0.7219, 0.791, 0.3341], ["Ti", 0.0762, 0.9416, 0.5056], ["O", 0.355, 0.96, 0.8031], ["O", 0.399, 0.4212, 0.0324], ["O", 0.1659, 0.3312, 0.4169], ["O", 0.5804, 0.8272, 0.417], ["O", 0.2907, 0.6909, 0.0825], ["O", 0.8057, 0.8024, 0.4619], ["O", 0.1023, 0.3233, 0.1238], ["Ti", 0.6306, 0.5862, 0.1719], ["O", 0.3286, 0.2105, 0.0613], ["O", 0.7534, 0.4167, 0.4099], ["O", 0.0027, 0.8056, 0.5636], ["O", 0.9678, 0.5544, 0.9015], ["O", 0.8985, 0.6915, 0.0617], ["O", 0.1118, 0.885, 0.367], ["Ti", 0.3333, 0.3629, 0.4067], ["Ti", 0.1841, 0.7885, 0.1213], ["O", 0.5788, 0.4517, 0.6076], ["O", 0.5701, 0.024, 0.0405], ["Ti", 0.3714, 0.5008, 0.8958], ["O", 0.0705, 0.4332, 0.7134], ["O", 0.6835, 0.6476, 0.2967], ["O", 0.1611, 0.0722, 0.4468], ["O", 0.9722, 0.0518, 0.5463], ["Al", 0.6793, 0.1309, 0.4989], ["Ti", 0.4909, 0.9759, 0.9235], ["O", 0.4271, 0.8548, 0.9972], ["Al", 0.4545, 0.1575, 0.5478], ["O", 0.294, 0.7287, 0.6752], ["O", 0.9187, 0.5259, 0.2567], ["O", 0.8538, 0.3212, 0.2056], ["O", 0.2498, 0.9008, 0.1966], ["O", 0.3718, 0.2232, 0.4422], ["O", 0.5095, 0.0361, 0.2721], ["O", 0.9606, 0.1176, 0.7627], ["O", 0.0896, 0.7071, 0.2111], ["O", 0.7355, 0.5115, 0.0685], ["Ti", 0.9312, 0.4955, 0.7526], ["Ti", 0.8254, 0.7504, 0.6014], ["Ti", 0.1332, 0.7341, 0.6352], ["Ti", 0.2412, 0.9866, 0.3188], ["O", 0.4366, 0.1327, 0.8877], ["O", 0.7533, 0.1309, 0.3796], ["Al", 0.5011, 0.9588, 0.3987], ["Ti", 0.9648, 0.2736, 0.0682], ["O", 0.9262, 0.0131, 0.3079], ["Al", 0.5497, 0.7535, 0.5473], ["O", 0.2011, 0.1865, 0.7806], ["Ti", 0.2409, 0.2577, 0.1655], ["O", 0.2206, 0.5457, 0.8967], ["O", 0.0736, 0.7073, 0.7697], ["O", 0.6103, 0.7099, 0.0812], ["Al", 0.4407, 0.4397, 0.1695], ["Ti", 0.3398, 0.1269, 0.7619], ["O", 0.1603, 0.5996, 0.5726], ["Ti", 0.5012, 0.3697, 0.7187], ["O", 0.9455, 0.1412, 0.1294], ["O", 0.8803, 0.338, 0.7449], ["O", 0.6781, 0.7172, 0.6192], ["O", 0.4036, 0.5151, 0.7314], ["O", 0.2226, 0.1312, 0.2521], ["O", 0.4782, 0.4345, 0.3955], ["O", 0.354, 0.0595, 0.6202], ["Ti", 0.6079, 0.4041, 0.4737], ["O", 0.3536, 0.9378, 0.4091], ["O", 0.9922, 0.4547, 0.4682], ["O", 0.2912, 0.4437, 0.5365], ["Ti", 0.4493, 0.7057, 0.0446], ["Ti", 0.8934, 0.407, 0.3493], ["Al", 0.9474, 0.6584, 0.2016], ["O", 0.5918, 0.4103, 0.1923], ["O", 0.6283, 0.3088, 0.7897], ["O", 0.8897, 0.6057, 0.6545], ["Ti", 0.693, 0.3189, 0.1102], ["O", 0.075, 0.2675, 0.5976], ["O", 0.5815, 0.2776, 0.0223], ["O", 0.829, 0.8805, 0.7013], ["O", 0.5512, 0.049, 0.4995], ["Ti", 0.0811, 0.2061, 0.4636]]}, "run_times": ["r²SCAN and HSE06 on the channel's crystal in our DFT code (8 atoms): 279 s on 16 vCPUs (AMD EPYC).", "melt and quench of the insulator on the channel with PET-MAD, 10 runs (245 atoms): 866 to 1,718 s each on 16 vCPUs (AMD EPYC, Intel Xeon).", "r²SCAN relaxation of the stack in our DFT code, 10 runs (245 atoms): 226 to 738 s each on 16 vCPUs (AMD EPYC, Intel Xeon).", "melt, quench and vibrations of the glass with PET-MAD, on its energy's gradient, 6 runs (116 atoms): 3,878 to 4,154 s each on 4 vCPUs (AMD EPYC).", "r²SCAN relaxation of the glass in our DFT code, 6 runs (116 atoms): 166 to 371 s each on 16 vCPUs (AMD EPYC).", "levels of the glass in our DFT code, once with HSE06 and twice with dielectric-dependent PBE0, 6 runs (116 atoms): 384 to 989 s each on 16 vCPUs (AMD EPYC, Intel Xeon)."]}